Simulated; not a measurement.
{"formula": "ZrAl3", "space_group": "I4/mmm", "property": "relaxed structure and ground state", "method": {"name": "vdW-DF2", "program": "VASP 6.6.1", "in_general": "The crystal is relaxed with density functional theory in VASP, a plane-wave PAW code, using vdW-DF2, a nonlocal van der Waals functional, with spin. DFT starts from a learned potential's guess (PET-MAD or PET-OMat) where that lies near the starting structure, and from the starting structure too where the guess goes far. A few collinear magnetic orders are tried wherever a moment survives, and the relaxation keeps the starting symmetry unless such an order lowers it. All this is at 0 K, for perfectly ordered crystals, without zero-point energy, spin–orbit coupling or a Hubbard U. VASP gives the energies, forces and stresses, and our own optimiser moves the atoms and the cell, with the stress corrected for the finite cutoff."}, "values": {"volume_Å3_per_atom": 18.07, "density_g_per_cm3": 3.96, "formation_energy_eV_per_atom": -0.471, "band_gap_eV": 0.0, "magnetic_order": "none"}, "structure": {"cell": {"a": 4.057, "c": 17.561}, "sites": [["Zr", "4e", 0, 0, 0.1186], ["Al", "4c", 0, 0.5, 0], ["Al", "4d", 0, 0.5, 0.25], ["Al", "4e", 0, 0, 0.3755]], "relaxed_in": "vdW-DF2", "starting_structure": "a measured one from the Crystallography Open Database", "before_relaxation": {"space_group": "I4/mmm", "cell": {"a": 3.999, "c": 17.283}, "sites": [["Zr", "4e", 0, 0, 0.1189], ["Al", "4c", 0, 0.5, 0], ["Al", "4d", 0, 0.5, 0.25], ["Al", "4e", 0, 0, 0.375]]}}, "measured": ["Measured at an unlisted temperature: a = 3.999 Å and c = 17.283 Å (Ma et al., Acta Crystallographica B, 1992; COD 2100751). The relaxed volume is 4.6% larger. In the measured cell, the relaxed fractional coordinates put every atom within 0.01 Å of its measured place."], "notes_on_the_results": {"notes": ["Relaxed ZrAl₃: space group I4/mmm, 8 atoms in the primitive cell, 18.07 Å³ per atom, 3.96 g/cm³", "Neighbours: Zr has 12 Al (4 at 2.87, 4 at 2.91 and 4 at 3.07 Å) [cuboctahedron]. Al1 has 8 Al (4 at 2.87 and 4 at 2.98 Å) and 4 Zr at 2.91 Å [cuboctahedron]. Al2 has 8 Al (4 at 2.87 and 4 at 2.99 Å) and 4 Zr at 3.07 Å [cuboctahedron]. Al3 has 4 Zr at 2.87 Å and 8 Al (4 at 2.98 and 4 at 2.99 Å) [cuboctahedron].", "Formation energy: −0.471 eV per atom, from hcp Zr (space group P6_3/mmc) and fcc Al (space group Fm-3m).", "Magnetism: no moments survive from a start with parallel spins.", "Band gap (vdW-DF2): none, so it is a metal. Its electrons could fill whole bands, but these overlap the next by at least 1.87 eV. The density of states at the Fermi level, averaged over about 0.1 eV, is 0.25 per eV per atom."]}, "run_times": {"this_calculation": ["VASP, vdW-DF2 single point, 2 runs (8 atoms): 21 s (49 k-points, spin-polarised, light settings) and 68 s (400 k-points) on 16 vCPUs (AMD EPYC).", "The learned potential PET-OMat, finite-difference Hessian to precondition DFT's relaxation (8 atoms): 10 s on 4 vCPUs (Intel Xeon).", "VASP, vdW-DF2 relaxation (8 atoms, 147 k-points, 4 steps): 1.7 min on 16 vCPUs (AMD EPYC).", "VASP, vdW-DF2 single point with band energies (8 atoms, 400 k-points, bands at 87 k-points): 54 s on 16 vCPUs (AMD EPYC).", "Together these used 66 vCPU-minutes."]}}